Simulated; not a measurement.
{"formula": "NaBa2Cu3O6", "space_group": "Fmmm", "property": "band gap and magnetic moments under pressure", "method": {"name": "r²SCAN, from cells of slightly less and more volume with the shape and atoms relaxed, at 0 K", "program": "dft", "known_error": "In our tests of r²SCAN on nine mostly stiff crystals without moments, the gap's dE/d ln V was on average 1.0 eV from the measured one and its dE/dP 7 meV per GPa, though a soft crystal's error per GPa can be many times that, and those tests say nothing of a magnet's slopes."}, "notes": ["The remaining notes are on the crystal's structure and ground state.", "r²SCAN can choose the wrong magnetic order, or give one to a crystal that really has none."], "caution": "Some of these results are doubtful; see the notes after them.", "values": {"gap_slope_with_pressure_meV_per_GPa": -3.9, "gap_slope_with_log_volume_eV": 0.32, "least_direct_gap_slope_with_log_volume_eV": 0.29, "log_moment_slope_with_log_volume": 0.12, "hydrostatic_bulk_modulus_GPa": 81.0}, "structure": {"cell": {"a": 8.404, "b": 11.4, "c": 14.388}, "sites": [["Na", "8i", 0, 0, 0.1696], ["Ba", "8f", 0.25, 0.25, 0.25], ["Ba", "8h", 0, 0.2684, 0], ["Cu", "8g", 0.1906, 0, 0], ["Cu", "16n", 0.1514, 0, 0.3513], ["O", "16m", 0, 0.1166, 0.311], ["O", "32p", 0.2016, 0.1111, 0.0921]], "relaxed_in": "r²SCAN", "starting_structure": "a measured one from the Crystallography Open Database"}, "ground_state": {"method": "r²SCAN", "program": "dft", "energy_above_hull_meV_per_atom": 0, "band_gap_eV": 0.48, "magnetic_order": "antiferromagnetic"}, "notes_on_the_results": {"notes": ["With 2% less and more volume (steps of 0.02 in ln V), and the shape and atoms relaxed, in the same magnetic order, the pressure changes by +1.70 and −1.54 GPa, which is a bulk modulus of 81.0 GPa. Each 1% of volume changes a by 0.32%, b by 0.31% and c by 0.38%.", "The r²SCAN gap changes by −6 meV when squeezed and by +7 meV when stretched, so dE/d ln V is 0.32 eV and dE/dP is −3.9 meV per GPa.", "The least direct gap changes by −5 meV when squeezed and by +6 meV when stretched, so its dE/d ln V is 0.29 eV and its dE/dP is −3.6 meV per GPa.", "The integral of the spin density's size, which is 0.20 μB per atom, changes by −0.26% when squeezed and by +0.23% when stretched, so d ln m/d ln V is 0.12.", "A slope of under 1 eV in the volume is within the method's error, so even its sign is unsure.", "The remaining notes are on the crystal's structure and ground state.", "Without a U, the gap in r²SCAN of a compound with moments on an open d shell can be several times too narrow."]}, "run_times": {"this_property": ["r²SCAN relaxation in a fixed cell, 8 runs (48 atoms, 60 k-points, spin-polarised): from 97 s (2 steps) to 7.5 min (7 steps) on 16 vCPUs, summing to 32 min.", "r²SCAN single point with band energies, 3 runs (48 atoms, 60 k-points, bands at 25 k-points, spin-polarised): 59 s to 1.9 min each on 16 vCPUs, summing to 4.1 min.", "Together these used 9.7 vCPU-hours."]}}